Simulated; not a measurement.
{"formula": "V2O5", "space_group": "Pmmn", "property": "point defect", "of": {"defect": "S on O's site", "site": ["O", "4e", 0.25, 0.1032, 0.4852]}, "method": {"name": "r²SCAN+rVV10 supercell at one k-point, searched from several starting structures in PBEsol, corrected for its size, and set against HSE06's band edges", "program": "VASP 6.6.1, with our DFT code for the band edges and the permittivity, and pydefect 0.10.1 for the correction", "known_error": "This sort of defect wasn't checked systematically, but donors' levels deeper than 0.1 eV were 0.4 eV from measured ones on average, and anion vacancies' 0.6 eV; formation energies were 0.5 eV off for Schottky and Frenkel pairs, nearly all in halides, and a like calculation of neutral oxygen vacancies was 0.8 eV off."}, "notes": ["Charges from +4 to −2 were calculated, in a supercell of 112 atoms whose images lie 11.0 Å apart. There, at one mean-value k-point, away from Γ, VASP relaxed 26 defect structures with PBEsol, and then, with r²SCAN+rVV10, the best at each charge that the defect held. A relaxation stops, often at its first step in the second functional, once it is predicted to gain under 4 meV more in the first or 8 meV in the second, and that gain is counted. One that runs out of steps may have up to 50 meV left. The size correction (after Kumagai and Oba) uses a static permittivity of 5 to 27 by axis. Of three sites it is on the one that is lowest at a charge of 0, by 0.49 and 0.70 eV in PBEsol. Its other charges were started only there, and on another site its levels may differ.", "The remaining notes are on the crystal's structure and ground state.", "A real form can lie above another if it is made at high pressure or temperature. DFT can also misrank two forms, as r²SCAN puts rutile above anatase, and hcp Co above bcc.", "In our tests on thirteen oxides of pentavalent V, the gap in r²SCAN was from 13% narrower than the measured one to 30% wider, and more often wider."], "caution": "Some of these results are doubtful; see the notes after them.", "structure": {"origin_choice": 2, "cell": {"a": 3.535, "b": 11.564, "c": 4.222}, "sites": [["V", "4e", 0.25, 0.1018, 0.1118], ["O", "2a", 0.25, 0.25, 1.0064], ["O", "4e", 0.25, 0.1032, 0.4852], ["O", "4e", 0.25, 0.5687, 0.9962]], "relaxed_in": "r²SCAN+rVV10", "starting_structure": "a measured one from the Crystallography Open Database"}, "values": {"host_band_gap_eV": 3.26, "stable_charges": [4, 2, 0], "further_charges_may_be_stable": true, "transition_levels": [{"charges": "+4/+2", "above_valence_band_eV": 2.17, "below_conduction_band_eV": 1.09}, {"charges": "+2/0", "above_valence_band_eV": 2.33, "below_conduction_band_eV": 0.93}], "formation_energy_with_fermi_level_at_valence_band_top_eV": {"+4": -4.69, "+3": -2.35, "+2": -0.35, "+1": 2.59, "0": 4.31}, "formation_energy_with_fermi_level_in_mid_gap_eV": null, "growth_for_these_energies": {"favours_the_defect": "most", "chemical_potentials_from_elements_at_0_K_eV": {"S": -2.34, "O": -1.1}, "in_equilibrium_with": ["solid V₃O₇ from the Materials Project", "solid VO(SO₄) from the Materials Project"]}, "capture_of_a_carrier": {"charge_before": 2, "captures": "hole", "zero_phonon_line_eV": 2.0, "relaxation_energy_eV": 0.9, "mean_phonon_energy_meV": 68, "huang_rhys_factor": 13.2, "classical_barrier_to_nonradiative_capture_eV": 0.34, "emission_peak_if_radiative_eV": 1.1, "emission_width_at_300_K_eV": 0.63}}, "ground_state": {"method": "r²SCAN+rVV10", "program": "our DFT code", "energy_above_hull_meV_per_atom": 13, "magnetic_order": "none"}, "notes_on_the_results": {"notes": ["Aligned by the mean electrostatic potential, HSE06's valence-band top lies 0.66 eV below r²SCAN+rVV10's, and its conduction-band bottom 0.59 eV above r²SCAN+rVV10's, whose gap is 2.01 eV with the supercell's settings. Unless it is said below, a deep level stays put while those edges move, so its depth changes by that edge's shift.", "The level (+4/+2) takes more than one electron at once (negative U), and there the charge +3 lies 0.17 eV higher. The level (+2/0) takes more than one electron at once (negative U), and there the charge +1 lies 0.61 eV higher.", "At a charge of 0, it has 1 V at 2.00 Å, where O had 1 V at 1.58 Å, and lies 0.3 Å off the site. At a charge of +2, it has 1 O at 1.61 Å, where O had 1 V at 1.58 Å (of which 1 V is now 2.30 Å away), and lies 0.7 Å off the site, and one O atom has moved 0.8 Å towards the defect's site. At a charge of +4, it has 2 O at 1.54 to 1.65 Å, where O had 1 V at 1.58 Å (of which 1 V is now 3.58 Å away), and lies 2.0 Å off the site, and one V atom has moved 1.0 Å away from the defect's site.", "At a charge of +2 the defect can capture a hole from the valence-band top, which frees 2.00 eV. The atoms then move, by 2.7 amu^½ Å in mass-weighted distance, and give 0.90 eV to phonons, so the emission peaks at 1.10 eV. Of that relaxation, 0.33 eV is the correction for the cell's size, mostly for the ions' polarisation beyond it. The motion and its forces are only those within the cell. By the forces that set off that motion, the phonons' mean energy is 68 meV, and so the Huang–Rhys factor is 13. That makes the band 0.58 eV wide at half its height in the cold, and 0.63 eV at 300 K. The two states' parabolas cross 0.34 eV up, which is the classical barrier to capture without light. Any error in HSE06's gap passes into these energies. This capture is at the level (+3/+2), 2.00 eV above the valence-band top and 1.26 eV below the conduction-band bottom. That isn't among the levels above, since the state at a charge of +3 misses being stable by 0.17 eV where it comes nearest. In that state, with one unpaired electron and 54% of the atoms' spin on one S, it has 1 O at 1.55 Å, where O had 1 V at 1.58 Å (of which 1 V is now 2.53 Å away), and lies 0.7 Å off the site, and one O atom has moved 0.8 Å towards the defect's site. Stiff modes rule the phonons' mean energy, so the Huang–Rhys factor is a lower bound. The hole is taken from its band's edge, though by this method it first traps itself in this crystal, by 0.38 eV, which would lower the zero-phonon line by as much. In our tests in GaN, this method's emission peaks were 0.15 to 0.9 eV too low.", "These numbers aren't settled, and are only for information. In mid-gap the formation energy came out at 1.83 eV.", "O₂ is taken as no richer than at 1000 K and 1 bar, and all else is at 0 K. With the Fermi level less than 1.17 eV above the valence-band top its energy is below zero, so it would form until it had pushed the Fermi level back.", "The size correction reaches 1.5 eV, so the energy at a charge of +4 is less sure. No charge more positive than +4 was calculated, though it may reach one, so a level may be missing, and the formation energy too high. At a charge of +4 it has moved so far that it is really an interstitial beside a vacancy. An electron that might trap itself beside it wasn't sought. Only the nearest neighbours are listed, so longer bonds may be left out. In such a compound of V, HSE06's gap may be too wide as well as too narrow, and the levels' depths err with it. The edges' error also passes into the formation energies of charged states, and of those with a shallow or localised carrier.", "The remaining notes are on the crystal's structure and ground state.", "The crystal lies 13 meV per atom above another structure of this formula, one from our own calculations in space group P4/n."]}, "run_times": {"this_property": ["Our DFT code, r²SCAN single point, 2 runs (14 atoms): 7 s (48 k-points) and 10 s (224 k-points) on 4 vCPUs.", "Our DFT code, r²SCAN single point with band energies (14 atoms, 48 k-points, bands at 97 k-points): 6 s on 16 vCPUs (AMD EPYC).", "Our DFT code, r²SCAN single point with band energies, 3 runs (14 atoms): from 6 s (48 k-points, bands at 8 k-points) to 9 s (48 k-points, bands at 31 k-points) on 4 vCPUs (Intel Xeon), summing to 23 s.", "Our DFT code, HSE06 single point with band energies (14 atoms, 64 k-points, bands at 3 k-points): 33 s on 16 vCPUs (AMD EPYC).", "Our DFT code, r²SCAN DFPT Γ-point phonons, permittivity and Born charges with their ground state (14 atoms, 100 k-points, further k-points of its own for the field's response): 23 s on 16 vCPUs (AMD EPYC).", "pydefect, finite-size charge corrections, 33 runs: 3 to 7 s each on 4 vCPUs, summing to 1.8 min.", "Its runs, timed or not, include those on the perfect crystal, and any on an element, but not those behind its hull of competing phases."]}}